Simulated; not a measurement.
{"formula": "Mg4Sc3S8", "space_group": "C2/m", "property": "optical response and colour of a metal", "method": {"name": "r²SCAN", "program": "dft", "known_error": "In our tests on 21 metals, its reflectance near 633 nm missed the measured one by 4 percentage points in the median, but by 19 to 28 in copper, TiN and AuAl₂, and in an earlier test by 38 in VN."}, "notes": ["The spectrum is that of independent particles, without local fields or spin–orbit coupling. The free electrons' damping isn't calculated, but taken as 0.1 eV. The transitions between bands are smeared by 0.1 eV, and their lifetimes, which would smooth peaks and dips, are left out.", "A reflectance is a flat surface's at normal incidence, and the colour is that of its mirror reflection in daylight. They and ε are means over polarisations. The film is free-standing and has that mean ε, and the sunlight is AM1.5G. The sphere is far smaller than the wavelength, and a value for a range is a mean over photon energy.", "The lowest plasmon is taken as the first energy at which ε₁ rises through zero with an ε₂ under 2, or under 5 if that zero is sharp. The strongest peak of energy loss can lie far higher."], "values": {"unscreened_plasma_energy_of_free_electrons_eV": 2.43, "least_unscreened_plasma_energy_over_polarisations_eV": 1.66, "polarisation_of_plasmon_and_onset": "in the direction in which the crystal conducts best", "lowest_plasmon_eV": 1.12, "interband_onset_eV": 3.36, "width_of_clear_window_above_plasmon_eV": 2.24, "reflectance_percent": {"450 nm": 21, "550 nm": 17, "633 nm": 15, "650 nm": 15}, "permittivity_at_633_nm": {"ε1": 5.2, "ε2": 0.39}, "interband_ε2": {"0.5 eV": 0.06, "0.75 eV": 0.03, "1 eV": 0.32, "1.25 eV": 0.48, "1.5 eV": 0.47, "2 eV": 0.27, "3 eV": 0.66, "5 eV": 5.9}, "colour_CIELAB": {"L*": 49, "a*": -1, "b*": -7, "C*": 8}, "sunlight_absorbed_by_an_opaque_piece_percent": 78, "daylight_through_a_10_nm_film_percent": 90, "width_of_hyperbolic_range_eV": 0.33, "absorption_of_a_small_sphere_in_water_um2_per_um3": {"400 to 700 nm": 1.2, "700 to 1350 nm": 5.0}, "mean_interband_ε2_from_800_to_2500_nm": 0.28}, "structure": {"cell": {"a": 10.362, "b": 10.382, "c": 7.351, "beta": 134.73}, "sites": [["Mg", "2a", 0, 0, 0], ["Mg", "2d", 0, 0.5, 0.5], ["Mg", "4e", 0.25, 0.25, 0], ["Sc", "2b", 0, 0.5, 0], ["Sc", "4f", 0.25, 0.25, 0.5], ["S", "4g", 0, 0.249, 0], ["S", "4h", 0, 0.2528, 0.5], ["S", "4i", 0.2499, 0, 0.5], ["S", "4i", 0.2569, 0, 0.0128]], "relaxed_in": "r²SCAN", "starting_structure": "a calculated one from the Alexandria database"}, "ground_state": {"method": "r²SCAN", "program": "dft", "energy_above_hull_meV_per_atom": 61, "magnetic_order": "none"}, "notes_on_the_results": {"notes": ["The free electrons' plasma energy is 2.43 eV (2.8 perpendicular to the ab plane, 2.6 along b and 1.7 along a). The plasmon is given for light polarised in the direction in which the crystal conducts best. With the transitions between bands, the lowest plasmon lies at 1.12 eV, where that polarisation's ε₁ rises through zero and ε₂, with the free electrons' part, is 1.1.", "Up to 8 eV, the mean ε₂ of the transitions between bands has local peaks of 0.50 at 1.2 eV, 7.6 at 3.9 eV and 7.9 at 7.3 eV. For light polarised in the direction in which the crystal conducts best, the ε₂ of the transitions between bands first reaches 1 at 3.36 eV. It stays under 1 from the plasmon up to 3.36 eV, which is a clear window of 2.24 eV.", "At 633 nm, depending on the polarisation, the reflectance runs from 11 to 20%, a contrast of 8 points by the unrounded values.", "Between 0.5 and 5 eV, a small sphere of it in water absorbs with its most prominent peak at 0.90 eV, where its cross-section for each volume is 33 μm² per μm³ and ε is −3.5 + 1.2i for the polarisation that absorbs most. The sphere's plasmon needs ε₁ near −3.5 and a small ε₂.", "From 0.69 eV to 1.02 eV the crystal is hyperbolic: ε₁ is negative for one polarisation and positive for another, and in both larger in size than ε₂. The loss matters least at 0.79 eV, where ε is −6.6 + 1.7i perpendicular to the ab plane and 2.3 + 0.56i along a. Its lower end is set by the positive ε₁, and just beyond it ε is 0.74 + 0.88i along a. Its upper end is set by the negative ε₁, and just beyond it ε is −1.1 + 1.1i perpendicular to the ab plane."]}, "run_times": {"this_property": ["r²SCAN single point with independent-particle optics (15 atoms, 6×6×6 k-mesh, 160 bands, k·p interpolation between the k-points): 50 s on 16 vCPUs (AMD EPYC)."]}}